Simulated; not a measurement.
{"title": "Diffusion of Cd through NbAl₃, by Al vacancies", "series": ["Cd in intermetallic compounds, on a host atom's site", "Guests in NbAl₃, on the Al site"], "method": "Plane-wave PAW DFT in our DFT code, in a neutral periodic cell of the ideal crystal, of fixed size, at 0 K, with no zero-point energy or spin–orbit coupling. The learned potential PET-OMat-S 1.0 proposed starting structures, and gives none of the values. r²SCAN relaxed them with quicker settings: a 2×2×2 k-mesh, a smearing of 0.2 eV, coarser grids, larger cores for a host's late metals, and plane waves that fade out around 390 eV. r²SCAN's energies are single points at those structures, on a 6×6×5 mesh (interpolated from a coarser one) with that cutoff at 390 eV and a search for lower electronic and magnetic states, and are extrapolated from a smearing of 0.1 eV to none. PBEsol, RPBE and optB86b-vdW gave single points on the coarse mesh, with spin only where r²SCAN has moments and with those structures stretched to each one's own lattice, and take r²SCAN's correction for the mesh.", "search": "The potential found 22 forms and tried 67 paths between them. r²SCAN then made 17 relaxations, screened the saddles that could matter by single points, and made 10 climbing-image elastic bands, from bent starts. No saddle's vibrations were calculated. The search allows one vacancy, within 5.2 Å of the guest, and at most one host atom on a wrong site, so it leaves out clusters of vacancies. This is diffusion through the perfect lattice, while in a real film grain boundaries are often much faster.", "definitions": "The migration barrier is the highest saddle of the lowest path found on which the guest can travel without end, over the defect's lowest form. The pair has to travel as a whole, so the vacancy must also get round the guest, or leave it and come back. A binding energy is positive where the two attract. The activation energies are the highest saddle over the lone guest on its site, with and without the cost of making the vacancy, and hold at low temperature while few guests are paired. But where a vacancy costs less than the binding energy, most guests on these sites are paired in equilibrium, so the one with equilibrium vacancies counts from the pair, and equals the migration barrier. Clusters aren't allowed for. A guest that prefers another sort of site has to pay that difference too. A removed host atom goes to a reservoir at either of two limits. Each is where the host meets that pure element (body-centred cubic Nb; face-centred cubic Al) or, if that comes first, where the other element's vacancies cost nothing. Each method has its own limits, which are named as in r²SCAN. These are outer bounds, which ignore antisites, the host's other compounds and any that the guest would form. A relaxation volume is by how much the defect would swell the crystal at a fixed shape (which the bulk modulus also assumes), and directions are on the conventional cell's three axes.", "known_errors": "Against measurements, the main method's activation energies with equilibrium vacancies, taken at a pure element's chemical potential or midway between the two and not at these records' narrower limits, were 51% off on average (2.25 eV, and at worst 101% too high, for Mo in MoSi₂) for 10 cases in TiC, ZrC, NbC, NiAl, MoSi₂, TiSi₂, CoSi₂ and TiN, and 9 were too high. That misses our mark for the values. The other functionals erred alike. The cell's size and the search's limits explain a part. The rest, which wasn't tested, is probably that real samples are off stoichiometry, and diffuse by clusters of defects or along boundaries. So diffusion in a real film may be many decades faster. The barrier wasn't checked apart from the other terms. In tests, a final mesh 1.6 times as dense moved 9 barriers by 0.01 eV on average (0.4% of their size, and 0.03 eV at most), and 21 vacancies' formation energies by 0.03 eV on average (1.4% of their size, and 0.13 eV at most). Cells of twice the size moved 14 barriers by 0.09 eV on average (3.0% of their size, and 0.39 eV at most), and 12 vacancies' formation energies by 0.07 eV on average (2.3% of their size, and 0.29 eV at most). VASP in our DFT code's place moved 7 barriers by 0.01 eV on average (0.3% of their size, and 0.02 eV at most), and 4 vacancies' formation energies by 0.01 eV on average (0.3% of their size, and 0.02 eV at most). The search can miss a lower path or form. Of 53 routes that a test searched again, twice as hard and with other potentials, 4 ended with a saddle or a resting form over 0.1 eV lower, and 2 with one that much higher, by up to 23% of the barrier. Binding energies are less sure in proportion. The denser mesh moved 7 of them by 0.03 eV on average (9% of their size, and 0.06 eV at most), and the larger cells moved 10 by 0.04 eV (10%, and 0.14 eV at most).", "host": {"name": "NbAl₃", "structure": "TiAl₃ type", "space_group": "I4/mmm (139)", "r²SCAN lattice constants, Å": [3.835, 3.835, 8.579], "r²SCAN bulk modulus, GPa": 136, "supercell": "108 sites, at least 11.5 Å from their images", "formation energy, eV per atom": {"r²SCAN": -0.48, "PBEsol": -0.42, "RPBE": -0.42, "optB86b-vdW": -0.42}, "r²SCAN mean Bader charges, e": {"Nb": -0.58, "Al": 0.19}, "r²SCAN chemical potentials, in eV from the pure elements'": {"Nb-rich": {"Nb": 0.0, "Al": -0.64}, "Al-rich": {"Nb": -1.93, "Al": 0.0}}}, "values": {"migration barrier, eV": {"r²SCAN": 1.05, "PBEsol": 0.95, "RPBE": 0.86, "optB86b-vdW": 0.88}, "vacancy's formation energy, eV": {"against pure Al": {"r²SCAN": 2.42, "PBEsol": 2.29, "RPBE": 2.06, "optB86b-vdW": 2.18}, "Nb-rich": {"r²SCAN": 1.78, "PBEsol": 1.73, "RPBE": 1.5, "optB86b-vdW": 1.62}, "Al-rich": {"r²SCAN": 2.42, "PBEsol": 2.29, "RPBE": 2.06, "optB86b-vdW": 2.18}}, "activation energy with equilibrium vacancies, eV": {"Nb-rich": {"r²SCAN": 2.88, "PBEsol": 2.75, "RPBE": 2.41, "optB86b-vdW": 2.58}, "Al-rich": {"r²SCAN": 3.52, "PBEsol": 3.31, "RPBE": 2.97, "optB86b-vdW": 3.14}}, "binding energy of the lowest pair, eV": {"r²SCAN": -0.05, "PBEsol": -0.07, "RPBE": -0.05, "optB86b-vdW": -0.07}, "activation energy at a fixed concentration of vacancies, eV": {"r²SCAN": 1.1, "PBEsol": 1.02, "RPBE": 0.92, "optB86b-vdW": 0.96}, "the path's highest hop that moves the guest": {"in which": "the guest moves 2.37 Å", "its top over the lowest pair, eV": {"r²SCAN": 1.05, "PBEsol": 0.95, "RPBE": 0.86, "optB86b-vdW": 0.88}}, "directions": "That barrier is for travel within the (0 0 1) plane or any equivalent. A vacancy that goes further than 5.2 Å from the guest wasn't tried, and might open more directions at that barrier.", "migration barrier in all three dimensions (an upper bound), eV": {"r²SCAN": 1.45, "PBEsol": 1.35, "RPBE": 1.28, "optB86b-vdW": 1.26}, "agreement": "r²SCAN, PBEsol, RPBE and optB86b-vdW put the migration barrier from 0.86 to 1.05 eV, a spread of 18% of r²SCAN's value."}, "rates": {"about": "Each is log₁₀ of a rate in s⁻¹, as ν exp(−E/kT) with that functional's energy. ν is 2.3 THz, the frequency in a sine-shaped well of the limiting hop's r²SCAN height, length and mass. That leaves out the entropy and the number of equivalent hops, which can add two or more decades, and an error of 0.1 eV is 0.75 decades at 400 °C.", "one pair's passages over the highest saddle": {"100 °C": {"r²SCAN": -1.8, "PBEsol": -0.5, "RPBE": 0.7, "optB86b-vdW": 0.4}, "400 °C": {"r²SCAN": 4.5, "PBEsol": 5.3, "RPBE": 5.9, "optB86b-vdW": 5.7}, "800 °C": {"r²SCAN": 7.4, "PBEsol": 7.9, "RPBE": 8.3, "optB86b-vdW": 8.2}}}, "the lowest form, in r²SCAN": {"form": "The guest is on a site of Al, 0.08 Å from its centre. Empty site: Al (2.8 Å from the guest).", "guest's nearest atoms' distances, Å": {"Al": [2.7, 2.7, 2.76, 2.76, 2.83, 2.91, 2.91], "Nb": [2.91, 2.91, 2.95, 3.01]}, "guest's Bader charge, e": -0.9, "guest's Bader volume, Å³": 21.5, "guest's moment, μB": 0.0, "relaxation volume, Å³": 3.4, "atoms around the guest (x y z from it, Å)": "Al -1.90 -1.92 -0.01; Al -1.89 1.92 -0.02; Al 1.97 -1.93 -0.07; Al 1.97 1.93 -0.07; Al 1.91 0.00 2.08; Al 0.04 -1.90 -2.19; Al 0.04 1.91 -2.20; Nb 0.07 -2.00 2.12; Nb 0.07 2.00 2.11; Nb -1.92 0.00 -2.24; Nb 2.00 0.00 -2.26"}, "the highest saddle, in r²SCAN": {"on a hop in which": "the guest moves 2.37 Å", "guest's nearest atoms' distances, Å": {"Al": [2.66, 2.66, 2.94, 2.94, 2.94, 2.94], "Nb": [2.72, 2.73]}, "guest's Bader charge, e": -0.46, "guest's Bader volume, Å³": 21.0, "guest's moment, μB": 0.0, "relaxation volume, Å³": 5.0, "atoms around the guest (x y z from it, Å)": "Al 0.94 -0.94 -2.30; Al -0.95 0.95 2.30; Nb -1.02 1.02 -2.31; Nb 1.02 -1.02 2.31; Al 0.90 -2.80 0.00; Al 2.80 -0.90 0.00; Al -2.80 0.90 0.00; Al -0.90 2.80 0.00"}, "path": {"about": "Energies here are r²SCAN's with the quicker settings, over form A, which is the lowest with the final ones. These hops can be repeated without end, and each round advances the guest by 1.92 Å along [1 0 0] on average.", "forms": {"A": {"energy, eV": 0.0, "form": "The guest is on a site of Al, 0.08 Å from its centre. Empty site: Al (2.8 Å from the guest)."}, "B": {"energy, eV": 0.35, "form": "The guest is on a site of Al, 0.17 Å from its centre. Empty site: Al (2.5 Å from the guest)."}, "C": {"energy, eV": 0.52, "form": "The guest is on a site of Al, 0.02 Å from its centre. Empty site: Al (3.8 Å from the guest)."}}, "hops": [{"from": "B", "to": "C", "in which": "an atom of Al moves 2.41 Å", "top, eV": 0.99}, {"from": "C", "to": "B", "in which": "an atom of Al moves 2.41 Å", "top, eV": 0.99}, {"from": "B", "to": "B", "in which": "the guest moves 2.37 Å", "top, eV": 1.05}]}, "run_times": ["r²SCAN relaxation of the perfect supercell, in our DFT code (108 atoms): 38 s on 16 vCPUs (AMD EPYC).", "r²SCAN single points at the full cutoff, on the fine mesh with a search for lower electronic states, and on the coarse mesh, in our DFT code, 10 runs (107 to 108 atoms): 23 to 33 s each on one H100.", "single points in PBEsol, RPBE, optB86b-vdW, in our DFT code, 4 runs (107 to 108 atoms): 9 to 33 s each on one H100.", "relaxations of a reference crystal or molecule in each functional, in our DFT code, 8 runs (1 to 4 atoms): 5 to 50 s each on 8 vCPUs (AMD EPYC, AMD EPYC 9755, Intel Xeon, Intel Xeon 6975P-C).", "a search for forms and paths with the learned potential PET-OMat-S 1.0, which only proposes structures (107 atoms): 415 s on 8 vCPUs (AMD EPYC).", "a stretch of the search for the lowest path, which is many r²SCAN relaxations and elastic bands, in our DFT code (107 atoms): 138 s on one H100.", "a search for single sites' forms with the learned potential PET-OMat-S 1.0, which only proposes structures, 2 runs (107 to 108 atoms): 49 to 276 s each on 4 vCPUs (AMD EPYC, Intel Xeon).", "r²SCAN relaxations of one site, in our DFT code, 2 runs (107 to 108 atoms): 88 to 128 s each on 8 vCPUs (AMD EPYC, AMD EPYC 9755)."]}